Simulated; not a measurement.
{"material": "amorphous SiO₂/largely crystalline HfO₂ with an oxide layer of 75% Al and 25% Ti", "family": "dipole layers between amorphous silica and largely crystalline hafnia", "design": {"dopant": "Al", "codopant": "Ti", "share": 25}, "added_cations_1e14_per_cm2": {"Al": 5.44, "Ti": 1.81}, "method": "Learned potentials made this structure. NEP89 quenched the two films, and PET-MAD relaxed them, and then, with every mass set to 25 u, melted the middle of the stack at 5000 K, held it at 3200 K for 4.5 ps, cooled it to 1400 K in 9 ps and then to 100 K, and relaxed it. r²SCAN at 500 eV (PAW, Γ point, dipole correction) then relaxed it for up to 12 steps, towards 0.12 eV/Å. Atoms tagged 0 stayed where the potentials put them, and those tagged 2 moved as one body. The undoped stacks' and crystalline oxides' values were calculated beforehand in the DFT code, with the same PAW files. A threshold shift is the vacuum step of a blank, which is the same stack with a layer of HfO₂, less this stack's.", "check_against_measurements": "This method missed its check: for six elements, differences between mean shifts were 0.32 V off, where 0.25 was allowed and predicting no change gives 0.44. That supports a large change's direction, and not its size. The other quantities are unchecked. Measured with Al alone, in other stacks: +40 mV for each 10¹⁴/cm² (Suarez-Segovia et al., IEEE Electron Device Letters), and +0.12 V for 0.56 nm of its oxide (Zheng et al., IEEE Transactions on Electron Devices, 2022). Measured with Ti alone, in other stacks: about +0.25 V for 1 nm of its oxide (Maeng et al., Applied Physics Letters 96, 082905, 2010).", "limits": "There is no silicon channel, gate metal or fixed charge, and the layer was put at the interface by hand. The potentials have no explicit long-range electrostatics. PET-MAD's energies favour large dipoles more than r²SCAN's do, so it probably exaggerates differences between layers. The slab's free faces can set its gap. The melt's height is fixed by an assumed volume for each oxide, which the added thickness mostly repeats.", "note": "This is one small glass. Its step scatters from glass to glass by 0.6 to 1.2 V, depending on the layer, so only the mean of many is a prediction. A state's shares are as the DFT code divides it among the atoms, and another division would give other shares.", "zero_of_the_shifts": "The blank only adds HfO₂ to HfO₂, which should shift nothing, yet its vacuum step lies 0.26 ± 0.05 V from that of the stack with no layer, for an unknown cause. So the zero of these shifts is unsure by about that much, and those from the blank were mostly more negative than the measured ones.", "threshold_shift_of_all_cells_V": {"mean": 0.167, "standard_error": 0.069, "cells": 128, "mean_from_the_stack_with_no_layer": 0.431}, "r2SCAN": {"vacuum_step_hafnia_less_silica_eV": -1.683, "slab_gap_eV": 3.294, "highest_filled_state_shares": {"O": 0.95, "Si": 0.03, "Hf": 0.0, "Ti": 0.0, "Al": 0.02}, "lowest_empty_state_shares": {"O": 0.22, "Si": 0.0, "Hf": 0.04, "Ti": 0.73, "Al": 0.0}, "threshold_shift_V": 0.393, "largest_force_left_eV_per_angstrom": 0.112, "dopants": {"Al": {"effective_coordination_number": 3.88, "oxygen_bond_angstrom": 1.768, "share_of_its_oxygens_on_Si": 0.5, "share_of_its_oxygens_on_Hf": 0.5}, "Ti": {"effective_coordination_number": 4.14, "oxygen_bond_angstrom": 1.862, "share_of_its_oxygens_on_Si": 0.25, "share_of_its_oxygens_on_Hf": 0.5}}, "Si_O_Si_bridges": 43, "oxygens_on_one_Si": 11, "O_O_bonds": 0}, "structure_from_the_learned_potentials": {"cell_angstrom": [10.5, 10.5, 29.0], "elements": "O Si O Si O O O Si Si Si Si O O O O O O O Si O O O O O O O O Si Si O O O Si Si Si Si O O O O O Si O Si Si O O Si O O O Si Si Si O O Si O O O O O O O O O O Si Si O O Si O O O Hf Hf O O O O Hf Hf O O Hf O O O Hf Hf O Hf O O O O O O Hf Hf Hf O Hf Hf O O O O O O O O O Hf Hf Hf O O O O Hf Hf O O O Hf O O Hf O Hf Hf O Hf O O O O Hf O O O O O O O O Ti O Ti Al O O Al O Al Al O O Al O Al O O", "tags": "000111001000100001110011001000101100001100001110000111111100111110111110122111221122221221111121112222111211111111122221222222111121212122122222111111111111111111111", "positions_angstrom": [[5.39, 8.342, 5.993], [2.246, 3.444, 6.077], [2.34, 6.485, 8.061], [8.503, 9.814, 12.603], [8.76, 5.315, 10.594], [7.597, 8.548, 13.046], [1.194, 2.421, 5.36], [0.856, 8.887, 6.576], [7.572, 4.267, 10.227], [4.861, 2.137, 6.692], [2.404, 6.354, 6.432], [0.125, 1.775, 7.685], [9.075, 9.711, 11.042], [1.341, 10.381, 6.138], [5.27, 7.155, 8.309], [6.27, 3.005, 6.704], [5.158, 4.375, 8.552], [3.85, 3.239, 10.5], [1.534, 1.476, 11.534], [6.006, 6.479, 12.86], [3.773, 2.955, 5.785], [7.704, 4.504, 8.588], [8.139, 2.946, 11.323], [3.994, 6.182, 11.192], [3.962, 6.274, 6.064], [1.108, 8.76, 8.173], [2.502, 8.08, 10.247], [6.443, 4.4, 7.556], [5.823, 9.786, 6.607], [7.312, 9.922, 6.018], [7.102, 0.435, 10.181], [1.628, 7.661, 5.837], [5.211, 5.466, 11.96], [4.107, 2.887, 12.049], [0.986, 2.712, 8.665], [5.941, 8.342, 9.164], [6.418, 5.698, 6.564], [5.719, 9.681, 8.236], [1.665, 10.464, 12.019], [9.704, 9.994, 13.613], [4.353, 1.982, 8.243], [0.433, 1.247, 6.181], [5.031, 0.62, 6.134], [8.786, 10.09, 6.571], [6.934, 1.645, 11.25], [5.09, 8.487, 10.542], [6.011, 7.622, 15.053], [1.553, 7.498, 9.075], [9.752, 8.802, 6.308], [9.444, 0.815, 5.719], [1.853, 4.984, 5.742], [3.764, 7.797, 11.224], [10.357, 5.142, 10.372], [7.003, 7.246, 13.857], [0.146, 1.851, 12.301], [3.609, 8.196, 12.778], [9.162, 8.223, 17.398], [2.714, 2.239, 12.444], [0.121, 3.906, 9.312], [8.699, 10.322, 8.186], [7.523, 8.348, 9.465], [6.279, 4.931, 10.9], [4.576, 4.216, 12.823], [0.434, 6.555, 9.807], [1.539, 1.832, 9.942], [2.088, 3.343, 7.676], [0.27, 4.564, 11.824], [8.185, 9.837, 9.672], [4.879, 3.025, 9.325], [6.35, 2.669, 9.954], [5.432, 1.83, 12.169], [5.295, 6.881, 6.707], [5.88, 9.814, 17.74], [7.804, 0.62, 23.636], [7.476, 9.37, 21.823], [2.856, 7.588, 17.294], [10.08, 2.568, 15.805], [5.973, 7.541, 19.95], [10.244, 0.624, 23.585], [4.947, 9.376, 21.627], [9.061, 6.996, 18.463], [2.377, 4.218, 17.948], [1.113, 4.12, 22.112], [2.553, 4.118, 23.638], [4.994, 7.624, 23.585], [8.949, 5.87, 23.212], [6.445, 5.457, 17.945], [7.804, 4.12, 23.64], [2.226, 2.37, 21.824], [10.276, 2.524, 19.464], [5.135, 9.362, 19.545], [4.133, 1.171, 14.952], [7.894, 0.252, 17.618], [3.513, 1.537, 17.46], [2.554, 0.619, 23.638], [8.532, 1.86, 18.763], [6.459, 10.41, 15.243], [9.108, 4.327, 19.366], [7.476, 2.371, 21.825], [3.698, 5.869, 23.213], [3.699, 9.368, 23.212], [6.363, 4.121, 22.113], [1.208, 5.991, 17.686], [5.187, 5.679, 19.404], [1.782, 9.589, 19.473], [2.226, 9.37, 21.823], [1.078, 4.203, 19.862], [3.462, 8.329, 19.082], [8.444, 3.902, 16.483], [5.913, 2.42, 17.78], [9.448, 9.631, 18.233], [6.215, 3.973, 20.013], [6.167, 0.632, 19.985], [3.725, 3.794, 19.325], [4.675, 1.997, 19.457], [1.112, 0.62, 22.112], [8.95, 2.37, 23.213], [10.244, 4.125, 23.582], [10.198, 2.377, 21.628], [8.844, 1.142, 16.18], [7.804, 7.62, 23.637], [1.114, 7.62, 22.11], [8.949, 9.37, 23.212], [2.553, 7.618, 23.636], [10.198, 9.379, 21.626], [10.197, 5.878, 21.626], [2.59, 0.301, 16.031], [1.051, 1.3, 15.089], [0.864, 0.807, 19.94], [10.376, 5.981, 19.48], [2.226, 5.868, 21.823], [7.472, 3.824, 18.246], [6.363, 7.62, 22.112], [0.698, 2.872, 17.588], [6.363, 0.619, 22.111], [3.721, 5.957, 18.006], [7.476, 5.869, 21.826], [10.245, 7.625, 23.583], [0.993, 7.704, 19.959], [3.699, 2.369, 23.214], [4.948, 2.375, 21.629], [4.994, 4.124, 23.585], [4.994, 0.621, 23.584], [4.947, 5.878, 21.628], [9.121, 3.326, 14.036], [3.466, 3.867, 16.295], [0.035, 4.876, 15.4], [3.968, 8.816, 15.997], [5.953, 1.158, 14.143], [10.229, 7.782, 16.278], [4.663, 2.546, 16.273], [6.024, 8.937, 16.148], [7.484, 0.717, 12.654], [1.82, 9.5, 17.485], [0.822, 0.061, 13.582], [7.778, 8.723, 16.723], [3.083, 8.225, 14.402], [9.695, 3.286, 12.385], [1.961, 9.558, 14.537], [3.543, 0.288, 19.743], [0.645, 6.365, 15.94], [8.158, 6.226, 14.324], [8.795, 4.818, 14.989], [2.238, 6.957, 15.38], [6.141, 2.652, 15.032]]}, "structure_after_r2SCAN": {"cell_angstrom": [10.5, 10.5, 29.0], "elements": "O Si O Si O O O Si Si Si Si O O O O O O O Si O O O O O O O O Si Si O O O Si Si Si Si O O O O O Si O Si Si O O Si O O O Si Si Si O O Si O O O O O O O O O O Si Si O O Si O O O Hf Hf O O O O Hf Hf O O Hf O O O Hf Hf O Hf O O O O O O Hf Hf Hf O Hf Hf O O O O O O O O O Hf Hf Hf O O O O Hf Hf O O O Hf O O Hf O Hf Hf O Hf O O O O Hf O O O O O O O O Ti O Ti Al O O Al O Al Al O O Al O Al O O", "tags": "000111001000100001110011001000101100001100001110000111111100111110111110122111221122221221111121112222111211111111122221222222111121212122122222111111111111111111111", "positions_angstrom": [[5.39, 8.342, 5.993], [2.246, 3.444, 6.077], [2.34, 6.485, 8.061], [8.63, 9.912, 12.541], [8.796, 5.346, 10.592], [7.648, 8.669, 12.883], [1.194, 2.421, 5.36], [0.856, 8.887, 6.576], [7.612, 4.298, 10.222], [4.861, 2.137, 6.692], [2.404, 6.354, 6.432], [0.125, 1.775, 7.685], [9.17, 9.788, 10.975], [1.341, 10.381, 6.138], [5.27, 7.155, 8.309], [6.27, 3.005, 6.704], [5.158, 4.375, 8.552], [3.916, 3.254, 10.518], [1.617, 1.494, 11.496], [6.051, 6.52, 12.916], [3.773, 2.955, 5.785], [7.704, 4.504, 8.588], [8.22, 2.972, 11.246], [4.052, 6.205, 11.225], [3.962, 6.274, 6.064], [1.108, 8.76, 8.173], [2.52, 8.056, 10.239], [6.443, 4.4, 7.556], [5.823, 9.786, 6.607], [7.312, 9.922, 6.018], [7.096, 0.414, 10.185], [1.628, 7.661, 5.837], [5.269, 5.502, 12.002], [4.181, 2.91, 12.063], [0.986, 2.712, 8.665], [5.941, 8.342, 9.164], [6.418, 5.698, 6.564], [5.719, 9.681, 8.236], [1.721, 10.486, 11.975], [9.82, 10.046, 13.576], [4.353, 1.982, 8.243], [0.433, 1.247, 6.181], [5.031, 0.62, 6.134], [8.786, 10.09, 6.571], [7.011, 1.68, 11.192], [5.11, 8.506, 10.534], [6.189, 7.9, 14.985], [1.553, 7.498, 9.075], [9.752, 8.802, 6.308], [9.444, 0.815, 5.719], [1.853, 4.984, 5.742], [3.794, 7.814, 11.204], [10.388, 5.169, 10.341], [7.1, 7.401, 13.771], [0.236, 1.889, 12.282], [3.682, 8.298, 12.722], [9.435, 8.54, 17.295], [2.795, 2.236, 12.432], [0.121, 3.906, 9.312], [8.699, 10.322, 8.186], [7.527, 8.353, 9.474], [6.332, 4.934, 10.951], [4.619, 4.244, 12.848], [0.415, 6.588, 9.778], [1.598, 1.856, 9.917], [2.088, 3.343, 7.676], [0.367, 4.602, 11.766], [8.198, 9.839, 9.662], [4.906, 3.018, 9.318], [6.393, 2.674, 9.917], [5.552, 1.904, 12.158], [5.295, 6.881, 6.707], [6.15, 10.161, 17.603], [8.17, 0.999, 23.495], [7.842, 9.749, 21.682], [3.054, 7.924, 17.22], [10.383, 2.881, 15.693], [6.321, 7.91, 19.809], [10.61, 1.004, 23.444], [5.313, 9.755, 21.485], [9.362, 7.353, 18.406], [2.713, 4.552, 17.852], [1.479, 4.498, 21.97], [2.919, 4.497, 23.497], [5.36, 8.003, 23.444], [9.315, 6.249, 23.07], [6.747, 5.81, 17.793], [8.17, 4.498, 23.499], [2.592, 2.748, 21.682], [10.595, 2.88, 19.318], [5.466, 9.717, 19.41], [4.424, 1.465, 14.857], [8.178, 0.593, 17.472], [3.76, 1.912, 17.326], [2.92, 0.998, 23.496], [8.854, 2.208, 18.609], [6.783, 10.706, 15.199], [9.445, 4.674, 19.229], [7.842, 2.75, 21.683], [4.064, 6.248, 23.071], [4.065, 9.747, 23.07], [6.729, 4.5, 21.972], [1.464, 6.272, 17.562], [5.521, 6.052, 19.26], [2.124, 9.97, 19.37], [2.592, 9.749, 21.682], [1.43, 4.551, 19.736], [3.797, 8.72, 18.939], [8.736, 4.224, 16.377], [6.205, 2.782, 17.655], [9.722, 9.971, 18.08], [6.568, 4.362, 19.885], [6.518, 0.998, 19.836], [4.081, 4.155, 19.214], [5.01, 2.356, 19.345], [1.478, 0.999, 21.971], [9.316, 2.749, 23.072], [10.61, 4.504, 23.441], [10.564, 2.756, 21.486], [9.142, 1.46, 16.047], [8.17, 7.998, 23.496], [1.48, 7.999, 21.968], [9.315, 9.748, 23.071], [2.919, 7.997, 23.494], [10.564, 9.758, 21.485], [10.563, 6.258, 21.485], [2.864, 0.595, 15.909], [1.274, 1.535, 14.988], [1.206, 1.189, 19.8], [10.707, 6.327, 19.352], [2.592, 6.247, 21.682], [7.787, 4.175, 18.13], [6.729, 7.999, 21.97], [1.012, 3.224, 17.452], [6.729, 0.998, 21.97], [3.974, 6.33, 17.949], [7.842, 6.248, 21.684], [10.611, 8.004, 23.441], [1.361, 8.05, 19.806], [4.065, 2.748, 23.072], [5.314, 2.754, 21.488], [5.36, 4.503, 23.443], [5.36, 1.0, 23.442], [5.313, 6.257, 21.487], [9.3, 3.535, 13.954], [3.808, 4.251, 16.183], [0.281, 5.168, 15.208], [4.176, 9.134, 15.905], [6.243, 1.437, 14.095], [10.496, 8.061, 16.181], [4.942, 2.884, 16.166], [6.315, 9.223, 16.059], [7.659, 0.846, 12.593], [2.078, 9.855, 17.396], [0.92, 0.193, 13.562], [8.037, 8.994, 16.631], [3.283, 8.471, 14.352], [9.79, 3.33, 12.306], [2.158, 9.8, 14.495], [3.881, 0.673, 19.628], [0.89, 6.631, 15.827], [8.316, 6.449, 14.209], [9.034, 5.069, 14.838], [2.495, 7.207, 15.324], [6.436, 2.957, 14.927]]}, "run_times": ["melt and quench of 2 cells with the learned potential PET-MAD, 64 runs (165 atoms): 2,324 to 6,083 s each on 4 vCPUs (AMD EPYC, Intel Xeon).", "r²SCAN relaxation, 128 runs (165 atoms): 109 to 715 s each on 16 vCPUs (AMD EPYC, Intel Xeon).", "HSE06 single point, 4 runs (165 atoms): 461 to 932 s each on 16 vCPUs (AMD EPYC, Intel Xeon)."]}